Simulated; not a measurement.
{"series": "Wet etching of Sc(OH)₂(H₂O)–OSc(OH)₂(H₂O), with 3 further water molecules", "what_changes": "the etchant", "about": "These values are gathered from the members' own records, and the series may have further members that aren't given here. A pair of members is compared in the methods that have both. The methods disagree on it if two put it in opposite orders, each by more than any stated margin, and it's otherwise too close to tell if one is within that margin. Signs are counted likewise. A percentage is null where the mean size is within the margin. Agreement between methods doesn't show that they're right.", "quantities": [{"quantity": "the free-energy barrier at 25 °C, in kJ/mol, as the largest rise from the separate reactants, their complex or an intermediate", "methods_and_checks": ["Each cluster is a free molecule, whose name gives the bond that breaks after a dash, or as atoms 1 and 2 of its SMILES, and one step's rate isn't a film's etch rate. The functionals' values are def2-TZVPD single points by PySCF 2.15.1, in SMD water unless another continuum is named, on B3LYP-D4's structures, which a learned potential proposed, and with B3LYP-D4's vibrations. Any CCSD(T) is Psi4 1.11's DLPNO, with MP2's correction to the basis limit and ωB97M-V's solvation. The separate reactants are the cluster alone, and the etchant with its waters, each at 1 mol/L but for water, which is pure. Every method's barrier is along the path whose top is the lowest found by ωB97M-V, though it may start from a minimum beside that path, and every method's highest free energy is on that same path, which needn't be the lowest by the other methods. These calculations missed their check against measurements. ωB97M-V's barriers are 13 kJ/mol (17%) off on average for molecules in water, and order 49 of 53 clearly different pairs rightly, but its differences are about as far off as the measured ones are large. Against films' etch rates it's 27 kJ/mol (30%) off for Si, Ge and their compounds, and 44 (54%) too low for metals' oxides. It orders only 24 of 35 clear pairs of films rightly, and wrongly makes nitride faster than silica in dilute HF, and Ge slower than Si in H₂O₂.", "A metal starts with at most four neighbours here, fewer than it has in many solids, and so may react far more easily than its film. Its levels include its uptake of water, which is taken to be fast, so they aren't like for like with a nonmetal's. It can take up only the case's own few waters, which it shares with any second metal, so it may still have too few.", {"for": ["OH⁻", "H₃O⁺ (hydrolysis)"], "about": "Water's own path also runs in such a bath, so a barrier above water's doesn't mean that this etchant slows the step."}, {"for": ["HF with H₃O⁺", "HCl"], "about": "The etchant's parts start together, and the cost of bringing them together from a dilute bath is left out."}], "members": [{"member": "water", "note": "Hydrolysis. The cluster's form has OH(Sc) and OH(Sc)(Sc) in place of the named form's O(Sc)(Sc) and OH₂(Sc), since none was found that is clearly lower by ωB97M-V.", "ωB97M-V": 38.5, "PBE0-D3(BJ)": 28.2, "r²SCAN-D4": 29.8, "LC-ωPBE-D3(BJ)": 33.8, "ωB97M-V in C-PCM": 38.6}, {"member": "OH⁻", "note": "Hydrolysis. The cluster's form has OH(Sc) and OH(Sc)(Sc) in place of the named form's O(Sc)(Sc) and OH₂(Sc), since none was found that is clearly lower by ωB97M-V. Its record lists a doubt.", "ωB97M-V": 40.5, "PBE0-D3(BJ)": 41.4, "r²SCAN-D4": 37.6, "LC-ωPBE-D3(BJ)": 40.4, "ωB97M-V in C-PCM": 43.5}, {"member": "H₃O⁺ (hydrolysis)", "note": "Hydrolysis. The cluster's form has OH(Sc) and OH(Sc)(Sc) in place of the named form's O(Sc)(Sc) and OH₂(Sc), since none was found that is clearly lower by ωB97M-V.", "ωB97M-V": 49.9, "PBE0-D3(BJ)": 40.9, "r²SCAN-D4": 42.7, "LC-ωPBE-D3(BJ)": 45.4, "ωB97M-V in C-PCM": 48.9}, {"member": "HF", "note": "Binding first. The cluster's form has OH(Sc) and OH(Sc)(Sc) in place of the named form's O(Sc)(Sc) and OH₂(Sc), since none was found that is clearly lower by ωB97M-V.", "ωB97M-V": 42.9, "PBE0-D3(BJ)": 33.0, "r²SCAN-D4": 34.1, "LC-ωPBE-D3(BJ)": 38.7, "ωB97M-V in C-PCM": 38.4}, {"member": "F⁻", "note": "Binding first. The cluster's form has OH(Sc) and OH(Sc)(Sc) in place of the named form's O(Sc)(Sc) and OH₂(Sc), since none was found that is clearly lower by ωB97M-V.", "ωB97M-V": 31.2, "PBE0-D3(BJ)": 32.3, "r²SCAN-D4": 26.4, "LC-ωPBE-D3(BJ)": 30.0, "ωB97M-V in C-PCM": 31.9}, {"member": "HF₂⁻", "note": "Binding first. The cluster's form has OH(Sc) and OH(Sc)(Sc) in place of the named form's O(Sc)(Sc) and OH₂(Sc), since none was found that is clearly lower by ωB97M-V.", "ωB97M-V": 56.1, "PBE0-D3(BJ)": 49.9, "ωB97M-V in C-PCM": 64.1}, {"member": "HF with H₃O⁺", "note": "Binding first. Its zero leaves out the coming together of HF and H₃O⁺ from a dilute bath, whose free energy is +21 kJ/mol by ωB97M-V at 1 mol/L, from three waters round each. The cluster's form has OH(Sc) and OH(Sc)(Sc) in place of the named form's O(Sc)(Sc) and OH₂(Sc), since none was found that is clearly lower by ωB97M-V.", "ωB97M-V": 47.4, "PBE0-D3(BJ)": 51.5, "r²SCAN-D4": 47.4, "LC-ωPBE-D3(BJ)": 48.6, "ωB97M-V in C-PCM": 48.0}, {"member": "H₃PO₄", "note": "Binding first. The cluster's form has OH(Sc) and OH(Sc)(Sc) in place of the named form's O(Sc)(Sc) and OH₂(Sc), since none was found that is clearly lower by ωB97M-V. Its record lists a doubt.", "ωB97M-V": 47.1, "PBE0-D3(BJ)": 47.8, "r²SCAN-D4": 43.0, "LC-ωPBE-D3(BJ)": 47.0, "ωB97M-V in C-PCM": 43.2}, {"member": "HCl", "note": "Binding first. Its zero leaves out the coming together of Cl⁻ and H₃O⁺ from a dilute bath, whose free energy is +22 kJ/mol by ωB97M-V at 1 mol/L, from three waters round each. The cluster's form has OH(Sc) and OH(Sc)(Sc) in place of the named form's O(Sc)(Sc) and OH₂(Sc), since none was found that is clearly lower by ωB97M-V. Its record lists a doubt.", "ωB97M-V": 48.4, "PBE0-D3(BJ)": 37.8, "r²SCAN-D4": 39.6, "LC-ωPBE-D3(BJ)": 43.4, "ωB97M-V in C-PCM": 48.2}, {"member": "H₂O₂, keeping its O–O bond", "note": "Binding first. The cluster's form has OH(Sc) and OH(Sc)(Sc) in place of the named form's O(Sc)(Sc) and OH₂(Sc), since none was found that is clearly lower by ωB97M-V.", "ωB97M-V": 49.5, "PBE0-D3(BJ)": 41.3, "r²SCAN-D4": 44.5, "LC-ωPBE-D3(BJ)": 47.4, "ωB97M-V in C-PCM": 42.4}]}, {"quantity": "the path's highest free energy above the separate reactants at 25 °C, in kJ/mol", "methods_and_checks": ["Each cluster is a free molecule, whose name gives the bond that breaks after a dash, or as atoms 1 and 2 of its SMILES, and one step's rate isn't a film's etch rate. The functionals' values are def2-TZVPD single points by PySCF 2.15.1, in SMD water unless another continuum is named, on B3LYP-D4's structures, which a learned potential proposed, and with B3LYP-D4's vibrations. Any CCSD(T) is Psi4 1.11's DLPNO, with MP2's correction to the basis limit and ωB97M-V's solvation. The separate reactants are the cluster alone, and the etchant with its waters, each at 1 mol/L but for water, which is pure. Every method's barrier is along the path whose top is the lowest found by ωB97M-V, though it may start from a minimum beside that path, and every method's highest free energy is on that same path, which needn't be the lowest by the other methods. These calculations missed their check against measurements. ωB97M-V's barriers are 13 kJ/mol (17%) off on average for molecules in water, and order 49 of 53 clearly different pairs rightly, but its differences are about as far off as the measured ones are large. Against films' etch rates it's 27 kJ/mol (30%) off for Si, Ge and their compounds, and 44 (54%) too low for metals' oxides. It orders only 24 of 35 clear pairs of films rightly, and wrongly makes nitride faster than silica in dilute HF, and Ge slower than Si in H₂O₂.", "A metal starts with at most four neighbours here, fewer than it has in many solids, and so may react far more easily than its film. Its levels include its uptake of water, which is taken to be fast, so they aren't like for like with a nonmetal's. It can take up only the case's own few waters, which it shares with any second metal, so it may still have too few.", {"for": ["OH⁻", "H₃O⁺ (hydrolysis)"], "about": "Water's own path also runs in such a bath, so a barrier above water's doesn't mean that this etchant slows the step."}, {"for": ["HF with H₃O⁺", "HCl"], "about": "The etchant's parts start together, and the cost of bringing them together from a dilute bath is left out."}], "members": [{"member": "water", "ωB97M-V": -35.6, "PBE0-D3(BJ)": -16.8, "r²SCAN-D4": -37.7, "LC-ωPBE-D3(BJ)": -26.2, "ωB97M-V in C-PCM": -56.0}, {"member": "OH⁻", "PBE0-D3(BJ)": -27.8, "r²SCAN-D4": -50.8, "LC-ωPBE-D3(BJ)": -35.9, "ωB97M-V in C-PCM": -77.9}, {"member": "H₃O⁺ (hydrolysis)", "ωB97M-V": -82.0, "PBE0-D3(BJ)": -61.3, "r²SCAN-D4": -77.6, "LC-ωPBE-D3(BJ)": -71.4, "ωB97M-V in C-PCM": -111.5}, {"member": "HF", "ωB97M-V": -75.2, "PBE0-D3(BJ)": -47.7, "r²SCAN-D4": -70.7, "LC-ωPBE-D3(BJ)": -62.2, "ωB97M-V in C-PCM": -91.8}, {"member": "F⁻", "ωB97M-V": -32.9, "PBE0-D3(BJ)": -6.6, "r²SCAN-D4": -33.4, "LC-ωPBE-D3(BJ)": -14.6, "ωB97M-V in C-PCM": -55.5}, {"member": "HF₂⁻", "ωB97M-V": -43.6, "PBE0-D3(BJ)": -18.5, "r²SCAN-D4": -46.3, "LC-ωPBE-D3(BJ)": -28.1, "ωB97M-V in C-PCM": -72.7}, {"member": "HF with H₃O⁺", "ωB97M-V": -147.5, "PBE0-D3(BJ)": -119.6, "r²SCAN-D4": -135.1, "LC-ωPBE-D3(BJ)": -134.2, "ωB97M-V in C-PCM": -176.7}, {"member": "H₃PO₄", "ωB97M-V": -104.9, "PBE0-D3(BJ)": -89.0, "r²SCAN-D4": -105.1, "LC-ωPBE-D3(BJ)": -99.3, "ωB97M-V in C-PCM": -123.7}, {"member": "HCl", "ωB97M-V": -92.3, "PBE0-D3(BJ)": -69.0, "r²SCAN-D4": -83.9, "LC-ωPBE-D3(BJ)": -82.8, "ωB97M-V in C-PCM": -125.8}, {"member": "H₂O₂, keeping its O–O bond", "ωB97M-V": -44.2, "PBE0-D3(BJ)": -32.7, "r²SCAN-D4": -58.8, "LC-ωPBE-D3(BJ)": -34.1, "ωB97M-V in C-PCM": -72.3}]}, {"quantity": "the free energy of the whole reaction with the neutral reagent, between separate molecules with no explicit water at 25 °C, in kJ/mol", "methods_and_checks": ["Each cluster is a free molecule, whose name gives the bond that breaks after a dash, or as atoms 1 and 2 of its SMILES, and one step's rate isn't a film's etch rate. The functionals' values are def2-TZVPD single points by PySCF 2.15.1, in SMD water unless another continuum is named, on B3LYP-D4's structures, which a learned potential proposed, and with B3LYP-D4's vibrations. Any CCSD(T) is Psi4 1.11's DLPNO, with MP2's correction to the basis limit and ωB97M-V's solvation. The separate reactants are the cluster alone, and the etchant with its waters, each at 1 mol/L but for water, which is pure.", "Against eight measured equilibria, ωB97M-V's net reactions are 28 kJ/mol (109%) too favourable for the four in which HF replaces a borate's OH, and 6 (47%) off on average for the rest.", {"for": ["HF"], "about": "Against the NBS tables (Wagman et al., J. Phys. Chem. Ref. Data 11, Suppl. 2, 1982), ωB97M-V in SMD hydrates a lone HF 14 kJ/mol (43%) too weakly, and a water 4 kJ/mol (16%) too strongly, which by itself makes the side with HF too high."}], "members": [{"member": "water", "note": "The form of [OH][Sc]([OH])(<-[OH2])[O][Sc]([OH])([OH])<-[OH2] that is used has OH(Sc) and OH(Sc)(Sc) in place of the named form's O(Sc)(Sc) and OH₂(Sc), since none was found that is clearly lower by ωB97M-V.", "ωB97M-V": 34.9, "PBE0-D3(BJ)": 41.7, "r²SCAN-D4": 39.0, "LC-ωPBE-D3(BJ)": 39.7, "CCSD(T)": 38.1, "ωB97M-V in C-PCM": 41.1}, {"member": "HF", "note": "The form of [OH][Sc]([OH])(<-[OH2])[O][Sc]([OH])([OH])<-[OH2] that is used has OH(Sc) and OH(Sc)(Sc) in place of the named form's O(Sc)(Sc) and OH₂(Sc), since none was found that is clearly lower by ωB97M-V.", "ωB97M-V": -31.1, "PBE0-D3(BJ)": -24.0, "r²SCAN-D4": -28.5, "LC-ωPBE-D3(BJ)": -29.9, "CCSD(T)": -26.7, "ωB97M-V in C-PCM": -21.6}, {"member": "H₃PO₄", "note": "The form of [OH][Sc]([OH])(<-[OH2])[O][Sc]([OH])([OH])<-[OH2] that is used has OH(Sc) and OH(Sc)(Sc) in place of the named form's O(Sc)(Sc) and OH₂(Sc), since none was found that is clearly lower by ωB97M-V.", "ωB97M-V": -23.2, "PBE0-D3(BJ)": -20.9, "r²SCAN-D4": -20.6, "LC-ωPBE-D3(BJ)": -23.9, "CCSD(T)": -23.5, "ωB97M-V in C-PCM": -10.4}, {"member": "HCl", "note": "The form of [OH][Sc]([OH])(<-[OH2])[O][Sc]([OH])([OH])<-[OH2] that is used has OH(Sc) and OH(Sc)(Sc) in place of the named form's O(Sc)(Sc) and OH₂(Sc), since none was found that is clearly lower by ωB97M-V.", "ωB97M-V": -35.3, "PBE0-D3(BJ)": -31.6, "r²SCAN-D4": -31.9, "LC-ωPBE-D3(BJ)": -29.6, "CCSD(T)": -35.0, "ωB97M-V in C-PCM": -28.6}, {"member": "H₂O₂, keeping its O–O bond", "note": "The form of [OH][Sc]([OH])(<-[OH2])[O][Sc]([OH])([OH])<-[OH2] that is used has OH(Sc) and OH(Sc)(Sc) in place of the named form's O(Sc)(Sc) and OH₂(Sc), since none was found that is clearly lower by ωB97M-V.", "ωB97M-V": 21.9, "PBE0-D3(BJ)": 29.9, "r²SCAN-D4": 19.3, "LC-ωPBE-D3(BJ)": 30.0, "CCSD(T)": 21.9, "ωB97M-V in C-PCM": 26.6}], "agreement": {"margin": 4.0, "all methods": {"on_each_member's_sign": {"agree": 5, "disagree": 0}, "on_each_pair's_order": {"agree": 8, "disagree": 0, "too_close_to_tell": 2}}, "PBE0-D3(BJ) against ωB97M-V": {"on_each_member's_sign": {"agree": 5, "disagree": 0}, "on_each_pair's_order": {"agree": 9, "disagree": 0, "too_close_to_tell": 1}, "mean_difference": 5.58, "mean_absolute_difference_as_percent_of_the_mean_size": 19.1, "mean_absolute_difference_in_changes_between_members_as_percent_of_their_mean_size": 7.7}, "r²SCAN-D4 against ωB97M-V": {"on_each_member's_sign": {"agree": 5, "disagree": 0}, "on_each_pair's_order": {"agree": 9, "disagree": 0, "too_close_to_tell": 1}, "mean_difference": 2.02, "mean_absolute_difference_as_percent_of_the_mean_size": 10.5, "mean_absolute_difference_in_changes_between_members_as_percent_of_their_mean_size": 7.3}, "LC-ωPBE-D3(BJ) against ωB97M-V": {"on_each_member's_sign": {"agree": 5, "disagree": 0}, "on_each_pair's_order": {"agree": 9, "disagree": 0, "too_close_to_tell": 1}, "mean_difference": 3.82, "mean_absolute_difference_as_percent_of_the_mean_size": 14.0, "mean_absolute_difference_in_changes_between_members_as_percent_of_their_mean_size": 11.4}, "CCSD(T) against ωB97M-V": {"on_each_member's_sign": {"agree": 5, "disagree": 0}, "on_each_pair's_order": {"agree": 9, "disagree": 0, "too_close_to_tell": 1}, "mean_difference": 1.52, "mean_absolute_difference_as_percent_of_the_mean_size": 5.6, "mean_absolute_difference_in_changes_between_members_as_percent_of_their_mean_size": 6.5}, "ωB97M-V in C-PCM against ωB97M-V": {"on_each_member's_sign": {"agree": 5, "disagree": 0}, "on_each_pair's_order": {"agree": 10, "disagree": 0}, "mean_difference": 7.98, "mean_absolute_difference_as_percent_of_the_mean_size": 27.3, "mean_absolute_difference_in_changes_between_members_as_percent_of_their_mean_size": 10.1}}}]}